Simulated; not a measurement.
{"formula": "Zr4GeSi3", "space_group": "Pm", "property": "orbital make-up of the electronic states", "method": {"name": "r²SCAN, with Löwdin's projections of the states", "program": "our DFT code", "known_error": "In our tests on 61 crystals, our DFT code and VASP agreed within 0.05 eV on a centre and 1 point on a share nine times in ten, but another choice of orbitals often changes a share by 10 to 60% of itself, and typically moves a centre by 0.1 eV, or by 0.3 for an early metal's d and 0.7 for a metal's p."}, "notes": ["Our DFT code projects the states on free atoms' orbitals, made orthogonal by Löwdin's method, and our own script averages over energy, so counts and shares are approximate.", "A shell's centre is the mean energy of the middle 80% of its filled states, over all its element's atoms, and its marks are the means around their 10% and 90% points. Its count includes its share of the bonds, so a formally empty shell has one too.", "Energies are from the Fermi level, and states are counted down to −17 eV. A shell may have gaps between its marks, so its centre is a mean and needn't be a level. Weight in a distant band can pull a mark far out, and the centre too.", "Densities of states are of both spins, and are converged to about 5%, except beside narrow peaks and in dips. Those at the Fermi level are averaged over about 0.1 eV, so beside a steep edge they take in its tail.", "The rest of the states lies in shells that aren't named, such as most elements' outer s, or in no orbital, as between the atoms. Most metals' empty p shells aren't projected on, so their neighbours' counts and shares take in part of that weight."], "values": {"filled_shells": {"Zr 4d": {"electrons_per_atom": 3.2, "centre_eV": -2.36, "lower_mark_eV": -6.5, "upper_mark_eV": -0.6}, "Ge 4s": {"electrons_per_atom": 1.3, "centre_eV": -9.66, "lower_mark_eV": -11.5, "upper_mark_eV": -5.8}, "Ge 4p": {"electrons_per_atom": 2.9, "centre_eV": -3.75, "lower_mark_eV": -7.2, "upper_mark_eV": -1.7}, "Si 3p": {"electrons_per_atom": 2.9, "centre_eV": -3.7, "lower_mark_eV": -7.3, "upper_mark_eV": -1.7}}, "states_at_the_fermi_level_per_eV_per_atom": 0.21, "mean_states_per_eV_per_atom_in_ranges_from_the_fermi_level": {"−1.5 to 0 eV": 0.45, "−0.3 to 0 eV": 0.23, "0 to 0.3 eV": 0.24, "0 to 1.5 eV": 0.47}, "shares_at_the_fermi_level_percent": {"Zr 4d": 79, "Si 3p": 11, "Ge 4p": 3, "the rest": 7}, "states_at_the_fermi_level_per_eV_per_atom_of_its_element": {"Zr 4d": 0.33, "Ge 4s": 0.005, "Ge 4p": 0.054, "Si 3p": 0.061}}, "structure": {"cell": {"a": 5.34, "b": 3.818, "c": 7.038, "beta": 90.06}, "sites": [["Zr", "1a", 0, 0, 0], ["Zr", "1a", 0.2453, 0, 0.5047], ["Zr", "1b", 0.4946, 0.5, 0.8486], ["Zr", "1b", 0.7457, 0.5, 0.3593], ["Ge", "1a", 0.5149, 0, 0.1334], ["Si", "1a", 0.7346, 0, 0.6362], ["Si", "1b", 0.0067, 0.5, 0.7211], ["Si", "1b", 0.2244, 0.5, 0.2244]], "relaxed_in": "r²SCAN", "starting_structure": "a calculated one from the Open Quantum Materials Database"}, "ground_state": {"method": "r²SCAN", "program": "our DFT code", "energy_above_hull_meV_per_atom": 5, "magnetic_order": "none"}, "notes_on_the_results": {"notes": ["Within 1.5 eV of the Fermi level the density of states, per eV and atom and averaged over about 0.1 eV, is highest (0.72) at the lower end of that range. Within 1.5 eV of the Fermi level it is lowest (0.18) at −0.05 eV."]}, "run_times": {"this_property": ["Our DFT code, r²SCAN single point with density of states (8 atoms, 315 k-points, 2,040-point k-mesh for the density of states): 34 s on 16 vCPUs (AMD EPYC)."]}}